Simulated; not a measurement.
{"formula": "V3Ga", "space_group": "Pm-3n", "property": "relaxed structure and ground state", "method": {"name": "PBEsol", "program": "dft", "in_general": "The crystal is relaxed with density functional theory in a plane-wave PAW code, using PBEsol, a GGA functional, with spin. DFT starts from a learned potential's guess (PET-MAD or PET-OMat) where that lies near the starting structure, and from the starting structure too where the guess goes far. A few collinear magnetic orders are tried wherever a moment survives, and the relaxation keeps the starting symmetry unless such an order lowers it. All this is at 0 K, for perfectly ordered crystals, without zero-point energy, spin–orbit coupling, a Hubbard U or long-range dispersion forces."}, "caution": "Some of these results are doubtful; see the notes after them.", "values": {"volume_Å3_per_atom": 13.16, "density_g_per_cm3": 7.02, "formation_energy_eV_per_atom": -0.203, "band_gap_eV": 0.0, "magnetic_order": "ferromagnetic", "net_spin_moment_μB_per_formula_unit": 0.3, "largest_atomic_spin_moment_μB": 0.07}, "structure": {"cell": {"a": 4.722}, "sites": [["V", "6c", 0.25, 0, 0.5], ["Ga", "2a", 0, 0, 0]], "relaxed_in": "PBEsol", "starting_structure": "a calculated one from the Materials Project", "before_relaxation": {"space_group": "Pm-3n", "cell": {"a": 4.764}, "sites": [["V", "6c", 0.25, 0, 0.5], ["Ga", "2a", 0, 0, 0]]}}, "notes_on_the_results": {"notes": ["Relaxed V₃Ga: space group Pm-3n, 8 atoms in the primitive cell, 13.16 Å³ per atom, 7.02 g/cm³", "Neighbours: V has 10 V (2 at 2.36 and 8 at 2.89 Å) and 4 Ga at 2.64 Å. Ga has 12 V at 2.64 Å [icosahedron].", "Formation energy: −0.203 eV per atom, from bcc V (space group Im-3m) and α-Ga (space group Cmce).", "Magnetism: undecided, since the lowest states are too close to rank with confidence. One has no moments, and the results here are for another, which is ferromagnetic, with a net moment of 0.30 μB per formula unit (μ₀M = 0.067 T). The moments within atomic spheres, whose radii are about 0.4 of each atom's shortest bond and so grow with it, are V 0.07 μB. DFT often gives a metal weak moments that the real one lacks, so these may not be real.", "This is the lowest state found from seven collinear starts. On the structure relaxed from parallel spins, rougher runs with fewer k-points give the states these energies in meV per V: parallel, 0; no moments, +0.1. With the full k-points, and relaxed only where that promised a gain, the best other state lies 0.2 meV per V higher.", "Band gap (PBEsol): none, so it is a metal. The density of states at the Fermi level, averaged over about 0.1 eV, is 2.04 per eV per atom. Its spin polarisation is 7%, in favour of the majority spin."]}, "run_times": {"this_calculation": ["PBEsol single point, 10 runs: from 3 s (8 atoms, 500 k-points, light settings) to 21 s (16 atoms, 250 k-points, spin-polarised, light settings) on 4 vCPUs (AMD EPYC), summing to 90 s.", "PBEsol single point (16 atoms, 6×6×6 k-mesh, spin-polarised, light settings): 5 s on 16 vCPUs (AMD EPYC).", "PBEsol relaxation (8 atoms, 500 k-points, spin-polarised, 5 steps): 9 s on 4 vCPUs (AMD EPYC).", "PBEsol single point with band energies, 2 runs (8 atoms, 864 k-points, bands at 85 k-points, spin-polarised): 11 to 12 s each on 4 vCPUs (AMD EPYC).", "Together these used 9.5 vCPU-minutes."]}}